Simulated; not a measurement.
{"formula": "YSc3Se6", "space_group": "P2_1/m", "property": "point defect", "of": {"defect": "Mn on Sc's site", "site": ["Sc", "2e", 0.7058, 0.25, 0.9802]}, "method": {"name": "r²SCAN supercell at one k-point, searched from several starting structures in PBEsol, corrected for its size, and set against HSE06's band edges", "program": "VASP 6.6.1, with our DFT code for the band edges and the permittivity, and pydefect 0.10.1 for the correction", "known_error": "Twenty-nine levels of Ti to Cu, nearly all in tetrahedral semiconductors, were 0.2 eV from measured ones on average, but both in gaps of over 3.5 eV were 0.8 too high; formation energies were 0.5 eV off for Schottky and Frenkel pairs, nearly all in halides, and a like calculation of neutral oxygen vacancies was 0.8 eV off."}, "notes": ["Where Mn has a partly filled d or f shell, its levels are less sure, since r²SCAN misplaces such a shell."], "caution": "Some of these results are doubtful; see the notes after them.", "values": {"host_band_gap_eV": 1.17, "stable_charges": [1, 0, -1], "transition_levels": [{"charges": "+1/0", "above_valence_band_eV": 0.19, "below_conduction_band_eV": 0.98}, {"charges": "0/-1", "above_valence_band_eV": 0.54, "below_conduction_band_eV": 0.63}], "formation_energy_with_fermi_level_at_valence_band_top_eV": {"+2": 0.51, "+1": 0.19, "0": 0.39, "-1": 0.92}, "formation_energy_with_fermi_level_in_mid_gap_eV": 0.34, "growth_for_these_energies": {"favours_the_defect": "most", "chemical_potentials_from_elements_at_0_K_eV": {"Mn": -1.78, "Sc": -4.74}, "in_equilibrium_with": ["the phases into which the crystal would decompose, in its place", "solid Sc₂Se₃ from the Materials Project", "solid MnSe₂ (structure by analogy)", "solid MnSc₂Se₄ from the Materials Project"]}, "unpaired_electrons": {"+1": 3, "0": 4, "-1": 5}, "capture_of_a_carrier": {"charge_before": 0, "captures": "electron", "zero_phonon_line_eV": 0.63, "relaxation_energy_eV": 0.41, "mean_phonon_energy_meV": 21, "huang_rhys_factor": 19.3, "classical_barrier_to_nonradiative_capture_eV": 0.03, "emission_peak_if_radiative_eV": null, "emission_width_at_300_K_eV": null}}, "structure": {"cell": {"a": 11.561, "b": 3.909, "c": 11.381, "beta": 112.37}, "sites": [["Y", "2e", 0.0491, 0.25, 0.2056], ["Sc", "2e", 0.1662, 0.25, 0.5957], ["Sc", "2e", 0.437, 0.25, 0.338], ["Sc", "2e", 0.7058, 0.25, 0.9802], ["Se", "2e", 0.1064, 0.25, 0.9684], ["Se", "2e", 0.3923, 0.25, 0.5616], ["Se", "2e", 0.4534, 0.25, 0.113], ["Se", "2e", 0.7418, 0.25, 0.757], ["Se", "2e", 0.7911, 0.25, 0.2385], ["Se", "2e", 0.9264, 0.25, 0.5878]], "relaxed_in": "r²SCAN", "starting_structure": "a calculated one from the Alexandria database"}, "ground_state": {"method": "r²SCAN", "program": "our DFT code", "energy_above_hull_meV_per_atom": 38, "magnetic_order": "none"}, "notes_on_the_results": {"notes": ["Charges from +4 to −2 were calculated, in a supercell of 60 atoms whose images lie 11.4 Å apart. There, at one mean-value k-point, away from Γ, VASP relaxed 43 defect structures with PBEsol, and then, with r²SCAN, the best at each charge that the defect held. A relaxation stops, often at its first step in the second functional, once it is predicted to gain under 4 meV more in the first or 8 meV in the second, and that gain is counted. One that runs out of steps may have up to 50 meV left. The size correction (after Kumagai and Oba) uses a static permittivity of 18 to 22 by axis. Of three sites it is on the one that is lowest at a charge of +4, by 0.36 and 0.54 eV in PBEsol. Its other charges were started only there, and on another site its levels may differ.", "Aligned by the mean electrostatic potential, HSE06's valence-band top lies 0.21 eV below r²SCAN's, and its conduction-band bottom 0.18 eV above r²SCAN's, whose gap is 0.78 eV with the supercell's settings. Unless it is said below, a deep level stays put while those edges move, so its depth changes by that edge's shift.", "At a charge of +1, with three unpaired electrons and 85% of the atoms' spin on one Mn, it has 6 Se at 2.47 to 2.67 Å, where Sc had 6 Se at 2.62 to 2.81 Å, and lies 0.3 Å off the site. At a charge of 0, with four unpaired electrons and 90% of the atoms' spin on one Mn, it has 6 Se at 2.50 to 2.77 Å, where Sc had 6 Se at 2.62 to 2.81 Å. At a charge of −1, with five unpaired electrons and 94% of the atoms' spin on one Mn, it has 6 Se at 2.60 to 2.85 Å, where Sc had 6 Se at 2.62 to 2.81 Å.", "These energies put the crystal 38 meV per atom above its competing phases of other formulas, so it is taken as level with them, which narrows the chemical potentials' range or fixes them.", "At a charge of 0 the defect can capture an electron from the conduction-band bottom, which frees 0.63 eV. The atoms then move, by 3.6 amu^½ Å in mass-weighted distance, and give 0.41 eV to phonons, so the emission peaks at 0.22 eV. Of that relaxation, 0.11 eV is the correction for the cell's size, mostly for the ions' polarisation beyond it. The motion and its forces are only those within the cell. By the forces that set off that motion, the phonons' mean energy is 21 meV, and so the Huang–Rhys factor is 19. That makes the band 0.22 eV wide at half its height in the cold, and 0.35 eV at 300 K. The two states' parabolas cross 0.03 eV up, which is the classical barrier to capture without light. Any error in HSE06's gap passes into these energies. Stiff modes rule the phonons' mean energy, so the Huang–Rhys factor is a lower bound. This isn't the light of a transition within Mn's own d or f shells, which wasn't calculated. By these energies so much of what the capture frees goes to phonons that it would hardly give light, so its peak and width are only for information. In our tests in GaN, this method's emission peaks were 0.15 to 0.9 eV too low.", "These numbers aren't settled, and are only for information. With the Fermi level at the valence-band top, the formation energy came out at 3.67 eV at a charge of +4.", "With the Fermi level at the valence-band top, the formation energy is 4.98 eV at a charge of −2. By these runs that charge is never stable, and in a larger cell the defect may not keep it.", "Elemental Mn is taken as antiferromagnetic, body-centred cubic δ-Mn. That came out below α-Mn, the real form at room temperature, in the collinear magnetic orders that we calculated. With the Fermi level less than 0.24 eV below the conduction-band bottom its energy is below zero, so it would form until it had pushed the Fermi level back.", "At a charge of +2, where it isn't stable, the last carriers may be the band's own, which only so small a cell holds near the defect. The level (+1/0) lies inside r²SCAN's own valence band, and would leave the gap if it moved with that edge to HSE06's. Only the nearest neighbours are listed, so longer bonds may be left out.", "The remaining notes are on the crystal's structure and ground state.", "At its size, the gap in r²SCAN is typically 20 to 40% too narrow, by our tests, and can be under half the real one."]}, "run_times": {"this_property": ["Our DFT code, r²SCAN single point (20 atoms, 24 k-points): 44 s on 4 vCPUs (Intel Xeon).", "Our DFT code, HSE06 single point (20 atoms, 48 k-points): 3.9 min on 32 vCPUs (Intel Xeon).", "Our DFT code, r²SCAN single point with band energies (20 atoms, 48 k-points, bands at 4 k-points): 11 s on 16 vCPUs (AMD EPYC).", "Our DFT code, r²SCAN DFPT Γ-point phonons, permittivity and Born charges with their ground state (20 atoms, 90 k-points, further k-points of its own for the field's response): 5.5 min on 16 vCPUs (AMD EPYC).", "pydefect, finite-size charge corrections, 46 runs: 2 to 4 s each on 4 vCPUs, summing to 2.0 min.", "Its runs, timed or not, include those on the perfect crystal, and any on an element, but not those behind its hull of competing phases."]}}